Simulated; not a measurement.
{"formula": "Hf2Si", "space_group": "P-62m", "property": "electric field gradients and quadrupole couplings", "method": {"name": "r²SCAN", "program": "dft", "known_error": "In our tests on 74 crystals, 83 quadrupole couplings of various elements lay typically 10% from the measured ones, and within 25% four times in five, though small ones can be far off."}, "notes": ["The gradients are for atoms at rest. Vzz is the tensor's principal value of largest size. A coupling is the size of eQVzz/h, for the isotope's tabulated quadrupole moment Q (Stone, IAEA, INDC(NDS)-0833, 2021). A site's number counts its element's sites in the structure's order.", "Spin–orbit coupling is left out, which can move the gradients at and beside Hf. In our tests it moved some heavy elements' by next to nothing, and Bi's in Bi₂Se₃ by over half."], "caution": "Some of these results are doubtful; see the notes after them.", "values": {"sites": {"Hf1": {"Vzz_1e21_V_per_m2": 8.31, "asymmetry": 0.8, "Vzz_axis": "at right angles to c", "isotope": "177Hf", "quadrupole_coupling_size_MHz": 677, "highest_NQR_line_MHz": 135}, "Hf2": {"Vzz_1e21_V_per_m2": -7.27, "asymmetry": 0.77, "Vzz_axis": "at right angles to c", "isotope": "177Hf", "quadrupole_coupling_size_MHz": 593, "highest_NQR_line_MHz": 119}, "Si1": {"Vzz_1e21_V_per_m2": -2.48, "asymmetry": 0.0}, "Si2": {"Vzz_1e21_V_per_m2": 2.38, "asymmetry": 0.0}}}, "structure": {"cell": {"a": 7.264, "c": 3.714}, "sites": [["Hf", "3f", 0.4047, 0, 0], ["Hf", "3g", 0.7445, 0, 0.5], ["Si", "1a", 0, 0, 0], ["Si", "2d", "1/3", "2/3", 0.5]], "relaxed_in": "r²SCAN", "starting_structure": "a calculated one from the Alexandria database"}, "ground_state": {"method": "r²SCAN", "program": "dft", "energy_above_hull_meV_per_atom": 75, "magnetic_order": "none"}, "notes_on_the_results": {"notes": ["At Si1 and Si2, a coarser mesh of k-points may change the gradient by up to a quarter, or by 0.04 × 10²¹ V/m² where it is small.", "The remaining notes are on the crystal's structure and ground state.", "The crystal lies 75 meV per atom above another structure of this formula, one from the Materials Project in space group I4/mcm."]}, "run_times": {"this_property": ["r²SCAN single point with electric field gradients (9 atoms, 3,168 k-points): 49 s on 16 vCPUs (Intel Xeon).", "r²SCAN single point with electric field gradients (9 atoms, 1,377 k-points): 81 s on 4 vCPUs (Intel Xeon).", "Together these used 18 vCPU-minutes."]}}